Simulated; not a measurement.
{"formula": "SiI4", "space_group": "Pa-3", "property": "relaxed structure and ground state", "method": {"name": "SCAN", "program": "VASP 6.6.1", "in_general": "The crystal is relaxed with density functional theory in VASP, a plane-wave PAW code, using SCAN, a meta-GGA functional, with spin. DFT starts from a learned potential's guess (PET-MAD or PET-OMat) where that lies near the starting structure, and from the starting structure too where the guess goes far. A few collinear magnetic orders are tried wherever a moment survives, and the relaxation keeps the starting symmetry unless such an order lowers it. All this is at 0 K, for perfectly ordered crystals, without zero-point energy, spin–orbit coupling, a Hubbard U or long-range dispersion forces. VASP gives the energies, forces and stresses, and our own optimiser moves the atoms and the cell, with the stress corrected for the finite cutoff.", "caveats": ["Spin–orbit coupling, which is left out, may narrow this gap. In our tests on 207 iodides, pooled over methods from PBE and r²SCAN to hybrids and G₀W₀, it took 0.2 eV off the gap in the median, and up to 0.5."]}, "values": {"volume_Å3_per_atom": 45.1, "density_g_per_cm3": 3.94, "formation_energy_eV_per_atom": -0.38, "band_gap_eV": 3.21, "least_direct_gap_eV": 3.21, "magnetic_order": "none"}, "structure": {"cell": {"a": 12.174}, "sites": [["Si", "8c", 0.1313, 0.1313, 0.1313], ["I", "8c", 0.2468, 0.2468, 0.2468], ["I", "24d", 0.0092, 0.2474, 0.0221]], "relaxed_in": "SCAN", "starting_structure": "a measured one from the Crystallography Open Database", "before_relaxation": {"space_group": "Pa-3", "cell": {"a": 11.98}, "sites": [["Si", "8c", 0.1307, 0.1307, 0.1307], ["I", "8c", 0.2471, 0.2471, 0.2471], ["I", "24d", 0.0081, 0.248, 0.02]]}}, "measured": ["Measured at an unlisted temperature: a = 11.980 Å (Monatshefte für Chemie 131, 813, 2000; COD 1525681). The relaxed volume is 4.9% larger. In the measured cell, the relaxed fractional coordinates put every atom within 0.03 Å of its measured place."], "notes_on_the_results": {"notes": ["Relaxed SiI₄: space group Pa-3, 40 atoms in the primitive cell, 45.10 Å³ per atom, 3.94 g/cm³", "Neighbours: Si has 4 I at 2.44 Å [SiI₄ tetrahedron]. I1 has 1 Si at 2.44 Å. I2 has 1 Si at 2.44 Å.", "The strongest bonds, judged by their lengths, form separate SiI₄ groups, and the shortest contact between those is I–I at 4.26 Å.", "Formation energy: −0.380 eV per atom, from Si (space group Fd-3m) and solid I₂ (space group Cmce).", "Magnetism: no moments survive from a start with parallel spins.", "Band gap (SCAN): 3.21 eV, direct, at Γ. Spin–orbit coupling, which is left out, may narrow this gap. In our tests on 207 iodides, pooled over methods from PBE and r²SCAN to hybrids and G₀W₀, it took 0.2 eV off the gap in the median, and up to 0.5."]}, "run_times": {"this_calculation": ["VASP, SCAN single point (40 atoms, 4 k-points, spin-polarised, light settings): 19 min on 4 vCPUs (Intel Xeon).", "The learned potential PET-OMat, finite-difference Hessian to precondition DFT's relaxation, 2 runs (40 atoms): 11 to 12 s each on 4 vCPUs (AMD EPYC).", "VASP, SCAN relaxation, 2 runs (40 atoms): 15 min (4 k-points, 5 steps) and 15 min (3×3×3 k-mesh, 3 steps) on 16 vCPUs (AMD EPYC).", "VASP, SCAN single point with band energies (40 atoms, 2×2×2 k-mesh, bands at 8 k-points): 16 min on 16 vCPUs (AMD EPYC).", "Together these used 14 vCPU-hours."]}}